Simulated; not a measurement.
{"material": "amorphous Ti₆₂Nb₂₃La₁₀Zr₅ oxide", "nominal_atomic_percent": {"La": 3.26, "Nb": 7.5, "O": 67.37, "Ti": 20.23, "Zr": 1.63}, "how_its_cells_were_made": "The learned potential PET-MAD-S 1.6 cooled 6 melts of about 99 atoms (starting temperature 2900 to 3500 K) at 64 to 77 K/ps, with its pressure corrected to DFT's, to 45% of their starting temperature, and then to 300 K in a few ps. VASP, in r²SCAN+rVV10 without spin, then relaxed each glass's atoms and volume at 0 K. Springs kept the hot anions from pairing. So fast a quench leaves more disorder than a real glass has, and the composition may really crystallise or unmix.", "cells": 6, "density": {"method": "The volume that VASP's r²SCAN+rVV10 gave after the learned potential's quench.", "known_error": "It was 4% from the measured density (root mean square) in 45 oxide glasses and dense films.", "g_per_cm3": 4.52}, "thermal_conductivity": {"method": "Calculated by the harmonic theory of Allen and Feldman, in r²SCAN+rVV10 without spin, by our plane-wave PAW DFT code. That relaxed each cell's atoms again at its volume, to 0.003 eV/Å, and found its force constants by perturbation theory, at 500 eV and Γ. They were interpolated to 4×4×4 wavevectors, with the long-ranged forces of the Born charges. A mode's diffusivity sums its couplings to the others by the heat flux, and we gave that sum's delta function a Gaussian's standard deviation of 1.1 to 1.2 meV, which is four spacings of the lower half of the modes. The modes have Bose–Einstein statistics, and the structure is frozen at every temperature. Anharmonicity, the long free paths of sound waves, any electrons' heat and a film's interfaces are left out.", "known_error": "It usually reads low, and it failed its check on films. For about 55 bulk oxide glasses at room temperature, it gave a median 0.8 of the measured value, and 0.65 to 1.1 for eight in ten. About a quarter of those were measured as diffusivities, which we multiplied by our own heat capacities. For 19 oxide and nitride films the median was 0.8 too, but that range was 0.5 to 1.6, and it predicted the changes between one laboratory's films no better than assuming none. In–Zn and In–Ga–Zn oxides read 0.45 to 0.75, and no oxide of Hf or Zr could be checked. Other temperatures are nearly unchecked, and the cold values can be much lower still, as Si₃N₄'s was at 100 K.", "numerical_tests": "In tests on three to fourteen oxide cells each, other k-points, a higher cutoff or HSE06 moved the value at 300 K by under 2%. Twice the atoms moved Al₂O₃'s by 2%, and SiO₂'s by −1 ± 8%. VASP's force constants, with our own sum, agreed within 3% in two cells.", "cautions": ["Some of these results are doubtful; see the notes after them."], "at_300_k_w_per_m_k": 0.993, "its_standard_error_over_the_cells": 0.02, "by_cell_at_300_k_w_per_m_k": {"1": 0.98, "2": 0.979, "3": 1.01, "4": 1.05, "5": 0.928, "6": 1.01}, "thermal_diffusivity_at_300_k_mm2_per_s": 0.4, "by_temperature_w_per_m_k": {"100 K": 0.465, "150 K": 0.666, "200 K": 0.812, "250 K": 0.917, "300 K": 0.993, "400 K": 1.09, "500 K": 1.14, "600 K": 1.18}, "notes_on_the_results": {"cautions": ["In cells 2 and 4, some interpolated modes away from Γ are imaginary, and are left out.", "In cell 4, halving or doubling the Gaussian changes the value at 300 K by 12%.", "In cell 4, halving or doubling the Gaussian changes the value at 100 K by 24%."]}}, "minimum_thermal_conductivity": {"method": "Cahill and Pohl's formula, for comparison, with the speeds of sound from Voigt's averages of VASP's r²SCAN+rVV10 elastic constants. For those a learned potential proposed how the ions follow a strain.", "known_error": "For about 75 oxides and nitrides, the value at 300 K was a median 1.0 times the measured one, and 0.7 to 1.6 for eight in ten. Such cells' Young's moduli average about a fifth under the measured ones, so the speeds are probably a tenth low.", "longitudinal_and_transverse_speeds_km_per_s": [5.62, 2.97], "at_300_k_w_per_m_k": 1.0, "at_high_temperature_w_per_m_k": 1.2}, "thermodynamics": {"method": "Our harmonic sums over the same r²SCAN+rVV10 modes of our DFT code, at constant volume.", "known_error": "They weren't checked against measurements. They leave out anharmonicity, expansion, the glass transition and the configurational entropy.", "heat_capacity_j_per_g_k": {"100 K": 0.211, "150 K": 0.331, "200 K": 0.425, "250 K": 0.496, "300 K": 0.549, "400 K": 0.617, "500 K": 0.656, "600 K": 0.68}, "vibrational_entropy_at_300_k_j_per_k_and_mole_of_atoms": 18.4, "zero_point_energy_mev_per_atom": 72.0}, "vibrations": {"method": "Our sums over the same harmonic r²SCAN+rVV10 modes and Allen–Feldman diffusivities of our DFT code, with the cells pooled. A participation ratio is 1 where all atoms share a mode's energy equally.", "known_error": "They weren't checked against measurements. In four cells of various glasses, VASP's wavenumbers agreed within about 5 cm⁻¹ (root mean square). So small a cell describes the lowest band poorly, and overstates a localised mode's participation ratio.", "columns": ["per cent of the modes", "their mean diffusivity in mm²/s", "per cent of the conductivity at 300 K", "their mean participation ratio at Γ", "per cent of the infrared intensity at Γ, by the Born charges of every cell"], "by_wavenumber_per_cm": {"0 to 50": [1.4, 1.134, 5.2, 0.21, 0.1], "50 to 100": [5.7, 0.58, 11.1, 0.23, 1.0], "100 to 150": [7.8, 0.489, 12.4, 0.36, 2.1], "150 to 200": [8.5, 0.449, 12.2, 0.44, 3.6], "200 to 250": [9.1, 0.419, 11.7, 0.47, 6.3], "250 to 300": [8.8, 0.397, 10.3, 0.46, 6.7], "300 to 350": [8.3, 0.361, 8.3, 0.44, 8.8], "350 to 400": [7.4, 0.319, 6.2, 0.42, 9.4], "400 to 450": [6.9, 0.305, 5.1, 0.41, 10.2], "450 to 500": [6.7, 0.286, 4.3, 0.38, 9.5], "500 to 550": [5.9, 0.289, 3.5, 0.34, 10.0], "550 to 600": [5.0, 0.295, 2.7, 0.32, 10.9], "600 to 650": [4.7, 0.284, 2.2, 0.31, 7.6], "650 to 700": [3.3, 0.28, 1.4, 0.28, 5.5], "700 to 750": [2.3, 0.272, 0.8, 0.25, 1.8], "750 to 800": [2.3, 0.345, 0.9, 0.27, 2.3], "800 to 850": [2.6, 0.283, 0.8, 0.2, 1.9], "850 to 900": [2.2, 0.29, 0.6, 0.16, 1.5], "900 to 950": [1.1, 0.184, 0.2, 0.09, 0.7], "950 to 1000": [0.1, 0.161, 0.0, 0.05, 0.1]}}, "dielectric_response": {"method": "Perturbation theory in r²SCAN+rVV10 by our DFT code, on a shifted 2×2×2 mesh, with the ions' part from the harmonic modes at Γ. One soft mode can dominate that part in a cell, so these are medians over every cell.", "known_error": "These weren't themselves checked against measurements. In 356 oxide cells both constants were a median 2% above those of a method in VASP, whose static constant erred by about 25% against measured oxides. That one was 1.6 to 1.8 times too high for five of nine films with much La or Zr, and only 0.4 to 0.6 of the four highest measured constants, those of Nb₂O₅, SrTa₂O₆, LaLuO₃ and a bismuth borate.", "electronic_dielectric_constant": 5.2, "static_dielectric_constant": 28.4, "mean_born_charges_e": {"La": 4.62, "Nb": 6.19, "O": -2.61, "Ti": 5.17, "Zr": 5.42}}, "run_times": ["r²SCAN+rVV10 relaxation, perturbation theory with a field and Allen–Feldman sums in our DFT code, 6 runs (98 to 101 atoms): 504 to 623 s each on 16 vCPUs (AMD EPYC)."]}